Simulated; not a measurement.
{"subject": "Diffusion of one Sb adatom on Os(0001)", "series": ["Adatoms on Os(0001), in which the adatom changes", "Sb adatoms on metals' close-packed faces, in which the substrate's metal changes"], "substrate": "The cell has Os₆₄ and one adatom, in 10.92 × 10.92 Å at 60°, and is 22.0 Å high. It was cut from the hcp crystal (a = 2.731 Å in r²SCAN+rVV10, and r²SCAN+rVV10's c/a of 1.578), with close-packed rows along x, and its lowest 32 atoms are held. The clean slab was relaxed in each semilocal method, also from one random shake, which found nothing lower by over 0.02 eV. No other reconstruction was tried, whatever the real face does.", "method": {"r²SCAN+rVV10": "Plane-wave PAW in the DFT code, with a cutoff of 570 eV (the middle of a smooth one), 3 × 3 k-points centred on Γ, Gaussian smearing of 0.15 eV extrapolated to zero, and a dipole correction. Sites and saddles were run without spin, unless a test of each found a lower magnetic state. Each site and saddle is converged to 0.03 eV/Å on DFT's own forces, and each saddle's DFT curvature along its path is negative or nearly zero, unless a doubt says otherwise. Forces had an SCF tolerance of 1e-6 eV an atom, which is looser than the default. Each energy had the default, and the program's search for lower electronic states.", "PBEsol": "Converged in the same way at its own lattice constant (-0.1%), with a cutoff of 420 eV. Its points began at r²SCAN+rVV10's, and it had no search of its own for other sites or paths.", "RPBE": "Converged in the same way at its own lattice constant (+1.2%), with a cutoff of 420 eV. Its points began at r²SCAN+rVV10's, and it had no search of its own for other sites or paths.", "search": "The learned potential PET-MAD-S v1.6.0 and then PET-OMat-S v1.0.0, corrected to this case's 11 r²SCAN+rVV10 points, proposed the structures. From 6 unlike places it found 2 sites and traced 2 paths between sites, and 4 exchanges with one surface atom, of which DFT followed the lowest if it came within about 0.6 eV of the hops. Every energy here is DFT's, but which sites a saddle joins, and the stability of each point in other directions, rest on that corrected potential. An exchange that DFT didn't follow can still end far below the adatom's lowest site.", "left_out": "The energies have no zero-point or thermal part, and no spin–orbit coupling. The cell is neutral, and the surface has no defects but those named."}, "known_errors": ["Against 87 measured barriers on flat faces, mostly of metals, r²SCAN+rVV10's median error is 26% (0.08 eV), more often too high than too low, which misses our mark of 20%. Between cases that share an adatom or a substrate and differ by over 0.1 eV, it has the right order in 169 of 186 pairs, with a mean error of 47% of the mean difference. The measurements have errors too, and those of different laboratories sometimes differ severalfold. On the 67 that all three have, the median errors are 25% in r²SCAN+rVV10, 26% in PBEsol and 19% in RPBE.", "Against 26 measured adsorption energies of metal atoms, nearly all on metals, r²SCAN+rVV10's median error is 26% (0.53 eV; always guessing the measured median gives 15%), and it binds too strongly in 21. That misses our mark of 10%.", "A harder search from other starts, begun on another potential, was made for 24 random cases of this sort. It changed none of 31 barriers by over 0.03 eV, and 2 more had a value in only one of the searches. Rearranged structures are only met by chance, and it met one over 0.1 eV below the usual search's lowest in 1 of those cases. In one its lowest site was 1.6 eV (20%) higher.", "In 15 random cases on flat metals, two more layers with a finer k-mesh and more vacuum changed barriers by a mean of 0.01 eV (2% of their mean size) and at most 0.03 eV, and adsorption energies by a mean of 0.04 eV (1% or less of their mean size) and at most 0.14 eV. In 1 case the larger cell gave no barrier. In one more the two cells' lowest sites were unlike structures, 2.8 eV apart.", "In 11 random cases on flat metals, a wider cell changed barriers by a mean of 0.01 eV (3% of their mean size) and at most 0.07 eV, and adsorption energies by a mean of 0.04 eV (1% of their mean size) and at most 0.11 eV. In one more the two cells' lowest sites were unlike structures, 1.1 eV apart."], "meanings": "An adsorption energy is from the clean slab and the free atom, and is negative where the atom binds. A barrier for hopping is the highest saddle on the lowest route that was found from the adatom's lowest site to a copy of it, less that site's energy. A structure counts as rearranged, and not as a site, if an atom of the slab has left its place, or if the adatom lies over 2 Å below where it would touch the slab from above (by covalent radii).", "energies_eV": {"barrier for hopping, in the easiest direction": {"r²SCAN+rVV10": 0.232, "PBEsol": 0.207, "RPBE": 0.197}, "adsorption energy": {"r²SCAN+rVV10": -4.815, "PBEsol": -4.987, "RPBE": -4.034}}, "agreement_between_methods": ["The barrier for hopping spans 0.035 eV among these 3 methods, or 17% of their mean size.", "The adsorption energy spans 0.953 eV among these 3 methods, or 21% of their mean size.", "They agree on the sign of each energy that more than one of them gives."], "rates_per_second": {"about": "At 25, 100, 250 and 400 °C, for crossing one copy of that saddle from the site that its barrier counts from, by transition-state theory with no tunnelling or recrossing. Every method takes r²SCAN+rVV10's prefactors, which treat the adatom alone, on a held slab, as a quantum harmonic oscillator. The prefactors haven't been checked against measurements, and an error of 0.1 eV in a barrier changes a rate 49-fold at 25 °C and 5.6-fold at 400 °C.", "hopping, in the easiest direction": {"prefactor": "1.9e12, 1.9e12, 1.9e12, 1.9e12 (from vibrations of 2.4, 2.5 and 5.4 THz at the site, and 3.0 and 5.6 THz across the saddle)", "r²SCAN+rVV10": "2.3e8, 1.4e9, 1.1e10, 3.5e10", "PBEsol": "6.1e8, 3.1e9, 1.9e10, 5.4e10", "RPBE": "9.0e8, 4.2e9, 2.4e10, 6.4e10", "fastest_over_slowest": "3.9, 3, 2.2, 1.8"}}, "routes_in_r²SCAN+rVV10": {"barrier for hopping, in the easiest direction": "Routes of this height span the whole plane. On the corrected potential one of them has 2 moves, of 1.6 and 1.6 Å, and advances by (1.4, 2.4) Å."}, "sites_and_saddles_in_r²SCAN+rVV10": {"lowest site": {"place": "an hcp hollow (above an atom of the second layer)", "nearest_neighbours_A": "3 Os at 2.68", "height_over_the_clean_slab's_outermost_atom_A": 2.14, "most_displaced_atom_of_the_slab": "Os, by 0.10 Å", "adatom's_Bader_charge_e": 0.31, "adatom's_Hirshfeld_moment_muB": 0.0, "change_in_the_work_function_eV": -0.26, "atoms_around_the_adatom_A": "Sb 0.00 0.00 0.00; Os -1.44 -0.83 -2.10; Os 0.00 1.66 -2.10; Os 1.44 -0.83 -2.10; Os -2.75 1.59 -2.15; Os 0.00 -3.18 -2.15; Os 2.75 1.59 -2.15"}, "saddle of the hop": {"energy_over_the_lowest_site_eV": 0.232, "place": "a bridge", "nearest_neighbours_A": "2 Os at 2.61", "height_over_the_clean_slab's_outermost_atom_A": 2.2, "most_displaced_atom_of_the_slab": "Os, by 0.07 Å", "adatom's_Bader_charge_e": 0.3, "adatom's_Hirshfeld_moment_muB": 0.0, "change_in_the_work_function_eV": -0.29, "adatom's_rough_share_of_the_motion_along_the_path": 0.96, "atoms_around_the_adatom_A": "Sb 0.00 0.00 0.00; Os -1.43 0.04 -2.19; Os 1.43 0.04 -2.19; Os 0.00 -2.30 -2.18; Os 0.00 2.44 -2.17; Os -2.75 -2.33 -2.21; Os 2.75 -2.33 -2.21"}, "other site 1": {"energy_over_the_lowest_site_eV": 0.078, "place": "an fcc hollow (above no atom of the second layer)", "nearest_neighbours_A": "3 Os at 2.69", "height_over_the_clean_slab's_outermost_atom_A": 2.2, "most_displaced_atom_of_the_slab": "Os, by 0.04 Å", "adatom's_Bader_charge_e": 0.31, "adatom's_Hirshfeld_moment_muB": 0.0, "change_in_the_work_function_eV": -0.23, "atoms_around_the_adatom_A": "Sb 0.00 0.00 0.00; Os 1.38 0.79 -2.17; Os -1.38 0.79 -2.17; Os 0.00 -1.59 -2.17; Os 0.00 3.18 -2.20; Os 2.75 -1.59 -2.20; Os -2.76 -1.59 -2.20"}}, "clean_surface": {"work_function_eV": {"r²SCAN+rVV10": 5.48, "PBEsol": 5.47, "RPBE": 5.2}, "top_layer's_d_band_centre_from_the_Fermi_level_eV": {"r²SCAN+rVV10": {"Os": -1.7}}}, "free_atom": {"moment_muB": {"r²SCAN+rVV10": 3.0, "PBEsol": 3.0, "RPBE": 3.0}}, "run_times": ["r²SCAN+rVV10 relaxation of a bulk metal in the DFT code (2 atoms): 18 s on 8 vCPUs (AMD EPYC).", "r²SCAN+rVV10 relaxation of a clean slab (64 atoms): 483 s on 16 vCPUs (AMD EPYC).", "search for sites and paths on the learned potential PET-MAD-S v1.6.0 (65 atoms): 142 s on 8 vCPUs (Intel Xeon).", "r²SCAN+rVV10 single points that steer the search in the DFT code (65 atoms): 23 s on one H100.", "search for sites and paths on the learned potential PET-OMat-S v1.0.0, corrected to the DFT points so far, 2 runs (65 atoms): 100 to 113 s each on 8 vCPUs (AMD EPYC, Intel Xeon).", "r²SCAN+rVV10 points that settle a minimum, and its search for lower states, in the DFT code, 2 runs (65 atoms): 48 to 56 s each on one H100.", "r²SCAN+rVV10 points that settle a saddle, and its search for lower states, in the DFT code (65 atoms): 46 s on one H100.", "r²SCAN+rVV10 single point of a clean slab, with the search for lower states, in the DFT code (64 atoms): 1,715 s on 16 vCPUs (Intel Xeon).", "r²SCAN+rVV10 states of a free atom in the DFT code (1 atoms): 58 s on 8 vCPUs (AMD EPYC).", "r²SCAN+rVV10 single points for the adatom's vibrations in the DFT code, 2 runs (65 atoms): 25 to 27 s each on one H100.", "PBEsol relaxation of a bulk metal in the DFT code (2 atoms): 9 s on 8 vCPUs (AMD EPYC).", "PBEsol relaxation of a clean slab, 2 runs (64 atoms): 23 to 319 s each on 16 vCPUs (AMD EPYC).", "PBEsol single point of a clean slab, with the search for lower states, in the DFT code (64 atoms): 318 s on 16 vCPUs (AMD EPYC).", "PBEsol states of a free atom in the DFT code (1 atoms): 12 s on 8 vCPUs (AMD EPYC).", "PBEsol points that settle a minimum, and its search for lower states, in the DFT code, 2 runs (65 atoms): 22 to 33 s each on one H100.", "PBEsol points that settle a saddle, and its search for lower states, in the DFT code (65 atoms): 33 s on one H100.", "RPBE relaxation of a bulk metal in the DFT code (2 atoms): 9 s on 8 vCPUs (AMD EPYC).", "RPBE relaxation of a clean slab, 2 runs (64 atoms): 32 to 323 s each on 16 vCPUs (AMD EPYC).", "RPBE single point of a clean slab, with the search for lower states, in the DFT code (64 atoms): 361 s on 16 vCPUs (AMD EPYC).", "RPBE states of a free atom in the DFT code (1 atoms): 14 s on 8 vCPUs (AMD EPYC).", "RPBE points that settle a minimum, and its search for lower states, in the DFT code, 2 runs (65 atoms): 31 to 35 s each on one H100.", "RPBE points that settle a saddle, and its search for lower states, in the DFT code (65 atoms): 44 s on one H100."]}